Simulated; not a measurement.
{"formula": "CsNp(PO4)2", "space_group": "P-3", "property": "orbital make-up of the electronic states", "method": {"name": "r²SCAN+U (U = 1 eV on Np), with Löwdin's projections of the states", "program": "dft", "known_error": "We haven't tested it with a U on an f shell, and without a U another choice of orbitals often changes a share by 10 to 60% of itself, and typically moves a centre by 0.1 eV, or by 0.3 for an early metal's d and 0.7 for a metal's p."}, "notes": ["The DFT code projects the states on free atoms' orbitals, made orthogonal by Löwdin's method, and our own script averages over energy, so counts and shares are approximate.", "A shell's centre is the mean energy of the middle 80% of its filled states, over all its element's atoms, and its marks are the means around their 10% and 90% points. Its count includes its share of the bonds, so a formally empty shell has one too.", "What a shell has below the lowest energy that is counted, as in the 2s bands of N, O and F, is left out, so its count can be short.", "Energies are from the valence-band top, and states are counted down to −12 eV, or −17 for Cs 5p. A shell may have gaps between its marks, so its centre is a mean and needn't be a level. Weight in a distant band can pull a mark far out, and the centre too.", "The U lowers the filled states of the shell that it acts on and raises the empty ones, so these figures depend on its size.", "In reality the 5f states of Np are much changed by spin–orbit coupling and by correlation, which are left out, so their figures are only a rough guide.", "The shares of the highest filled and the lowest empty state are means over any states that are degenerate with them. Those within 0.3 eV can differ, since a flatter band nearby can outweigh that state.", "The rest of the states lies in shells that aren't named, such as most elements' outer s, or in no orbital, as between the atoms. Most metals' empty p shells aren't projected on, so their neighbours' counts and shares take in part of that weight.", "The empty d shell of Cs isn't projected on, so the other atoms' shares take in part of that weight.", "The d shell of Np is wide enough to take in part of the neighbours' states, so its weight in the filled states can be too high.", "These states are calculated without spin–orbit coupling, which would split Cs 5p.", "The remaining notes are on the crystal's structure and ground state.", "The ground state's moments on neptunium are the spins alone, without the orbital moments that spin–orbit coupling brings. The real moments on neptunium, and their order, may be quite different, or they may vanish.", "With spin–orbit coupling a gap in r²SCAN+U is usually too narrow, so it needn't be nearer the real one than the gap without.", "r²SCAN+U can choose the wrong magnetic order, or give one to a crystal that really has none."], "caution": "The crystal's structure or ground state is in some doubt; see the notes after the results.", "values": {"filled_shells": {"Cs 5p": {"electrons_per_atom": 6.0, "centre_eV": -5.45, "lower_mark_eV": -5.7, "upper_mark_eV": -4.7}, "Np 6d": {"electrons_per_atom": 1.5, "centre_eV": -4.4, "lower_mark_eV": -7.8, "upper_mark_eV": -1.9}, "Np 5f": {"electrons_per_atom": 3.5, "centre_eV": -1.42, "lower_mark_eV": -4.4, "upper_mark_eV": -0.1}, "P 3p": {"electrons_per_atom": 1.0, "centre_eV": -4.87, "lower_mark_eV": -6.6, "upper_mark_eV": -1.9}, "O 2p": {"electrons_per_atom": 4.9, "centre_eV": -2.73, "lower_mark_eV": -6.1, "upper_mark_eV": -0.5}}, "shares_within_0.3_eV_of_the_valence_band_top_percent": {"O 2p": 55, "Np 5f": 42, "the rest": 2}, "shares_within_0.3_eV_of_the_conduction_band_bottom_percent": {"Np 5f": 82, "O 2p": 14, "P 3p": 1, "the rest": 3}, "shares_of_the_highest_filled_state_percent": {"Np 5f": 55, "O 2p": 43, "the rest": 2}, "shares_of_the_lowest_empty_state_percent": {"Np 5f": 79, "O 2p": 15, "P 3p": 1, "the rest": 5}, "other_spins_edge_below_the_valence_band_top_eV": 0.25, "other_spins_edge_above_the_conduction_band_bottom_eV": 0.72, "top_and_bottom_have_opposite_spins": false}, "structure": {"cell": {"a": 5.155, "c": 9.202}, "sites": [["Cs", "1a", 0, 0, 0], ["Np", "1b", 0, 0, 0.5], ["P", "2d", "1/3", "2/3", 0.2943], ["O", "2d", "1/3", "2/3", 0.1335], ["O", "6g", 0.081, 0.3661, 0.3606]], "relaxed_in": "r²SCAN+U (U = 1 eV on Np)", "starting_structure": "a calculated one from the Open Quantum Materials Database"}, "ground_state": {"method": "r²SCAN+U", "program": "dft", "energy_above_hull_meV_per_atom": 20, "magnetic_order": "ferromagnetic", "kind_of_order_is_decided_in_this_method": false}, "notes_on_the_results": {"notes": ["The highest energy at which Cs 5p holds most of the states is −5.27 eV, with no empty range between that and the next filled states.", "The remaining notes are on the crystal's structure and ground state.", "The magnetic order is undecided, since the lowest states are too close to rank with confidence.", "The electrons with a U may settle in several states, and this is the lowest that a search found in this cell."]}, "run_times": {"this_property": ["r²SCAN+U single point with density of states (12 atoms, 108 k-points, 1,014-point k-mesh for the density of states, spin-polarised): 33 s on 16 vCPUs (Intel Xeon)."]}}